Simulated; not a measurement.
{"material": "amorphous Co₇₃Y₁₉Hf₈", "nominal_atomic_percent": {"Co": 73.0, "Hf": 8.0, "Y": 19.0}, "how_its_cells_were_made": "The learned potential PET-OMat-S 1.0 cooled 4 melts of about 100 atoms (starting temperature 1800 to 2200 K) at 14 to 17 K/ps, with its pressure corrected to DFT's, to 45% of their starting temperature, and then to 300 K in a few ps. VASP, in r²SCAN at one k-point, with collinear spin from a ferromagnetic start, then relaxed each glass's atoms and volume at 0 K. So fast a quench leaves more disorder than a real glass has, and the composition may really crystallise or unmix.", "cell": "Number 4 of 4. One cell's values scatter about the glass's.", "atoms_in_the_cell": {"Co": 73, "Hf": 8, "Y": 19}, "structure": {"method": "A learned potential's quench, relaxed in r²SCAN by VASP.", "cubic_cell_side_angstrom": 11.477, "positions_angstrom": {"Co": [[5.16, 10.62, 10.35], [11.2, 2.92, 1.96], [0.87, 11.13, 6.44], [4.95, 11.03, 5.41], [5.35, 4.32, 7.63], [1.33, 10.76, 3.93], [6.15, 9.32, 4.39], [1.47, 2.35, 0.54], [7.45, 5.06, 9.07], [6.58, 9.29, 1.92], [10.6, 5.64, 1.85], [11.22, 3.46, 6.6], [1.42, 8.31, 10.87], [7.71, 1.65, 0.67], [3.58, 3.03, 8.84], [5.43, 5.69, 3.1], [1.2, 4.12, 8.42], [1.23, 1.81, 7.44], [5.76, 6.57, 8.16], [3.67, 4.07, 3.27], [2.84, 8.36, 1.2], [7.61, 7.35, 9.65], [10.97, 10.39, 10.58], [8.15, 9.34, 5.64], [1.82, 4.33, 1.7], [8.04, 5.45, 1.99], [4.06, 6.16, 6.58], [2.85, 0.59, 5.37], [8.78, 3.29, 10.07], [0.23, 0.3, 8.94], [7.47, 5.1, 4.28], [4.52, 1.92, 4.33], [1.05, 6.39, 3.13], [10.68, 2.54, 8.81], [3.44, 7.64, 8.38], [2.23, 8.31, 3.5], [4.39, 4.63, 0.9], [10.42, 1.05, 6.9], [4.8, 9.13, 0.55], [8.15, 7.34, 7.4], [3.39, 6.16, 4.42], [5.38, 4.34, 5.13], [3.4, 9.18, 10.04], [1.59, 2.17, 9.79], [7.08, 7.34, 3.08], [9.06, 3.57, 0.95], [4.68, 7.97, 2.99], [0.48, 8.8, 5.08], [1.28, 6.44, 0.68], [6.27, 2.96, 9.37], [3.26, 6.27, 2.05], [9.44, 4.46, 5.6], [8.53, 5.68, 11.15], [7.09, 9.26, 10.82], [8.55, 9.15, 3.38], [5.34, 7.9, 9.98], [9.35, 1.62, 2.5], [0.52, 1.57, 5.02], [8.65, 7.63, 1.37], [8.19, 0.2, 6.37], [6.24, 11.32, 0.78], [10.19, 8.22, 6.57], [3.24, 5.32, 8.56], [9.28, 3.89, 3.28], [3.43, 6.69, 10.88], [9.62, 2.09, 4.88], [2.66, 4.41, 10.72], [1.33, 6.38, 9.49], [6.82, 4.06, 11.33], [7.41, 2.88, 5.02], [5.01, 4.92, 10.07], [7.36, 5.09, 6.65], [0.01, 0.49, 2.25]], "Hf": [[6.07, 6.67, 0.62], [2.19, 1.87, 2.99], [8.5, 2.82, 7.41], [10.58, 1.43, 11.23], [6.14, 7.04, 5.45], [0.28, 4.14, 4.05], [10.27, 10.82, 4.69], [9.89, 5.51, 8.03]], "Y": [[7.61, 0.63, 9.71], [11.46, 8.83, 2.06], [9.4, 10.08, 8.19], [10.22, 7.74, 10.53], [3.31, 8.98, 5.79], [4.01, 10.7, 2.81], [5.66, 1.64, 6.85], [11.29, 4.48, 10.87], [2.87, 3.45, 6.04], [7.17, 0.26, 3.74], [1.12, 6.31, 6.36], [4.43, 2.0, 11.38], [6.39, 3.15, 2.46], [8.97, 10.58, 1.09], [9.69, 6.86, 4.32], [1.87, 11.07, 0.13], [3.21, 0.11, 8.36], [0.94, 9.02, 8.26], [6.08, 9.48, 7.75]]}}, "density": {"method": "The volume that VASP's r²SCAN gave after the learned potential's quench.", "known_error": "Against 31 measured amorphous metals it was 3% high on average, and its root-mean-square error in a change was 9%.", "g_per_cm3": 8.15}}